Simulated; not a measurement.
{"formula": "La12Co7Al", "space_group": "R-3", "property": "electric field gradients and quadrupole couplings", "method": {"name": "r²SCAN", "program": "dft", "known_error": "In our tests on 74 crystals, none a known magnet or with a U, 83 quadrupole couplings lay typically 10% from the measured ones, but small ones can be far off, and in four salts with nearly degenerate d orbitals Fe's Mössbauer splittings were mostly 1.6 to 3 times too large."}, "notes": ["The gradients are for atoms at rest. Vzz is the tensor's principal value of largest size. A coupling is the size of eQVzz/h, for the isotope's tabulated quadrupole moment Q (Stone, IAEA, INDC(NDS)-0833, 2021). A site's number counts its element's sites in the structure's order.", "The gradients are those of the magnetic state, whose order, uneven filling of the orbitals or slight distortion can give a site a gradient or an asymmetry that the structure's symmetry forbids. Where it makes a site's atoms differ, the largest is given. An NQR line leaves out the hyperfine field of that order, which would split it.", "The remaining notes are on the crystal's structure and ground state.", "r²SCAN puts the magnetic metals Cr, Fe and Co too low in energy beside many of their compounds, so one that has been made can seem unstable, most of all where that element is among its competing phases."], "caution": "Some of these results are doubtful; see the notes after them.", "structure": {"cell": {"a": 14.557, "c": 9.031}, "sites": [["La", "18f", -0.0094, 0.433, 0.8302], ["La", "18f", 0.0546, 0.1632, 0.7939], ["Co", "3a", 0, 0, 0], ["Co", "18f", 0.0651, 0.1813, 0.4184], ["Al", "3b", 0, 0, 0.5]], "relaxed_in": "r²SCAN", "starting_structure": "a calculated one from the Alexandria database"}, "values": {"sites": {"La1": {"Vzz_1e21_V_per_m2": 16.0, "asymmetry": 0.76, "isotope": "139La", "quadrupole_coupling_size_MHz": 79.8, "highest_NQR_line_MHz": 16.0}, "La2": {"Vzz_1e21_V_per_m2": -10.0, "asymmetry": 0.6, "isotope": "139La", "quadrupole_coupling_size_MHz": 50.0, "highest_NQR_line_MHz": 10.3}, "Co1": {"Vzz_1e21_V_per_m2": 3.42, "asymmetry": 0.0, "isotope": "59Co", "quadrupole_coupling_size_MHz": 34.8, "highest_NQR_line_MHz": 7.45}, "Co2": {"Vzz_1e21_V_per_m2": 8.95, "asymmetry": 0.85, "isotope": "59Co", "quadrupole_coupling_size_MHz": 90.9, "highest_NQR_line_MHz": 18.0}, "Al": {"Vzz_1e21_V_per_m2": 1.99, "asymmetry": 0.0, "Vzz_axis": "along c", "isotope": "27Al", "quadrupole_coupling_size_MHz": 7.04, "highest_NQR_line_MHz": 2.11}}}, "ground_state": {"method": "r²SCAN", "program": "dft", "energy_above_hull_meV_per_atom": 95, "magnetic_order": "antiferromagnetic", "kind_of_order_is_decided_in_this_method": false}, "notes_on_the_results": {"notes": ["By Löwdin's projections, Al's p orbital along the axis of Vzz holds 0.78 electrons, and the two across it 0.86 each on average. These counts move charge from anions to cations, so they compare only between sites with like neighbours, and to about 0.03 electron. In our tests an imbalance of under 0.2 electron followed the gradient poorly.", "At La1, La2, Co1 and Co2, a coarser mesh of k-points may change the gradient by up to a quarter, or by 0.04 × 10²¹ V/m² where it is small.", "Where the asymmetry is near 1, Vzz's sign and axis say little.", "The remaining notes are on the crystal's structure and ground state.", "The magnetic order is undecided, since the lowest states are too close to rank with confidence. DFT often gives a metal weak moments that the real one lacks, so this one's may not be real."]}, "run_times": {"this_property": ["r²SCAN single point with electric field gradients (40 atoms, 108 k-points, spin-polarised): 25 min on 32 vCPUs (Intel Xeon).", "r²SCAN single point with electric field gradients (40 atoms, 54 k-points, spin-polarised): 38 min on 16 vCPUs (Intel Xeon).", "r²SCAN single point (40 atoms, 100 k-points, spin-polarised): 34 min on 32 vCPUs (Intel Xeon).", "Together these used 41 vCPU-hours."]}}